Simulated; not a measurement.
{"formula": "Cd3BeS4", "space_group": "P-43m", "property": "self-trapping of a carrier as a small polaron", "of": {"carrier": "electron"}, "method": {"name": "r²SCAN supercell at one k-point, searched from several distortions in PBEsol, with the carrier's self-interaction avoided by taking its energy from an orbital of the distorted, neutral cell and its forces from a run with a twentieth of it", "program": "VASP 6.6.1, with our DFT code for the permittivities", "known_error": "In 34 cases in oxides and halides, of which only three were free holes, it agreed with measurement on whether a carrier traps itself."}, "notes": ["A starting distortion around a single atom was calculated for Cd, and for no other element.", "The remaining notes are on the crystal's structure and ground state.", "The gap in r²SCAN is typically 20 to 30% too narrow, by our tests."], "structure": {"cell": {"a": 5.616}, "sites": [["Cd", "3c", 0, 0.5, 0.5], ["Be", "1a", 0, 0, 0], ["S", "4e", 0.2216, 0.2216, 0.2216]], "relaxed_in": "r²SCAN", "starting_structure": "a calculated one from the Alexandria database"}, "values": {"trapping_energy_eV": 0.0}, "ground_state": {"method": "r²SCAN", "program": "our DFT code", "energy_above_hull_meV_per_atom": 51, "magnetic_order": "none"}, "notes_on_the_results": {"notes": ["The supercell has 48 atoms, and its images lie 9.7 Å apart. In that cell, at one mean-value k-point, away from Γ, VASP relaxed two starting distortions with PBEsol, in which none bound the electron, and then the likeliest of them with r²SCAN. In r²SCAN, at that k-point, the undistorted cell's lowest empty orbital is 61% on S and 34% on Cd, counting only what lies within spheres about the atoms, which would miss much of it if it is s-like.", "No self-trapped electron was found. From the likeliest starting structure it spread too far to count as localised in both functionals, even when the forces that it exerts on the atoms were artificially increased. So the trapping energy is given as 0. A large polaron, wider than the cell, isn't ruled out."]}, "run_times": {"this_property": ["Our DFT code, r²SCAN single point (8 atoms, 54 k-points): 6 s on 4 vCPUs (AMD EPYC).", "Our DFT code, r²SCAN DFPT Γ-point phonons, permittivity and Born charges with their ground state (8 atoms, 5×5×5 k-mesh, further k-points of its own for the field's response): 24 s on 16 vCPUs (AMD EPYC).", "pydefect, finite-size charge corrections: 2 s on 4 vCPUs (AMD EPYC)."]}}